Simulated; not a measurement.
{"formula": "IOCl", "space_group": "P2_1/c", "property": "band gap", "method": {"name": "HSE06, without phonons or spin–orbit coupling, but for the values that name the coupling", "program": "dft", "known_error": "In our tests on 150 semiconductors to which it gave 1 to 4 eV, HSE06 missed the measured gap by 0.3 eV on average, and was up to about 1 eV too narrow in ionic ones."}, "notes": ["HSE06's band edges were sought on its k-mesh, at points where the ground state's bands lie at or near their edges, and where its own levels pointed to a narrower gap. So a place that symmetry doesn't fix is usually taken from those bands, and is only rough.", "The change that spin–orbit coupling makes to the gap is from HSE06 made self-consistent with it.", "In our tests on 16 gaps under 4 eV, HSE06 with the coupling was 0.2 eV narrower than measured on average, and it can be 1 eV narrower in an ionic crystal.", "Coordinates of k are in the reciprocal axes of the conventional cell."], "structure": {"cell": {"a": 7.796, "b": 4.781, "c": 8.702, "beta": 116.99}, "sites": [["I", "4e", 0.1899, 0.0976, 0.3644], ["Cl", "4e", 0.3904, 0.7414, 0.5838], ["O", "4e", 0.0361, 0.1042, 0.6682]], "relaxed_in": "r²SCAN+rVV10", "starting_structure": "a calculated one from the Alexandria database"}, "values": {"band_gap_eV": 2.54, "gap_type": "indirect", "valence_top_at": "near k = (0.37, 0.45, −0.3)", "conduction_bottom_at": "zone-boundary point k = (0.5, 0, 0)", "least_direct_gap_eV": 2.69, "least_direct_gap_at": "near k = (0.5, 0.21, 0)", "band_gap_with_spin_orbit_eV": 2.3, "least_direct_gap_with_spin_orbit_eV": 2.62}, "ground_state": {"method": "r²SCAN+rVV10", "program": "dft", "energy_above_hull_meV_per_atom": 80, "band_gap_eV": 1.69, "band_gap_with_spin_orbit_eV": 1.5, "magnetic_order": "none"}, "run_times": {"this_property": ["HSE06 single point with band energies, 2 runs (12 atoms): 26 s (18 k-points, bands at 4 k-points) and 40 s (45 k-points, bands at 9 k-points) on 16 vCPUs (Intel Xeon).", "HSE06+SOC single point with band energies (12 atoms, 18 k-points, bands at 4 k-points): 2.2 min on 16 vCPUs (Intel Xeon).", "Together these used 54 vCPU-minutes."]}}